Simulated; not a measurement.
{"formula": "Li4CrF6", "space_group": "P2_1/c", "property": "magnetic ground state among collinear orders", "method": {"name": "r²SCAN+U (U = 1 eV on Cr)", "program": "dft", "known_error": "On oxides and halides with a U in our tests, it told rightly whether a magnet has a net moment or is an antiferromagnet in 158 of 184, missed measured ordered moments by 0.3 μB on average, and gave an order to 10 of 11 that really have none. Its competing phases and elements may have used any of our builds. Put on one zero, their energies agreed within 0.13 meV per atom in nine of ten, but about one magnetic run in fifty ended in another state."}, "notes": ["The moments are spins alone, and a site's is that within a sphere whose radius is about 0.4 of its atom's shortest bond.", "In our tests on five chlorides and bromides, the gap in r²SCAN with a U was up to 1.5 eV too narrow. We have tested no fluoride, whose gap may be several eV too narrow."], "caution": "Some of these results are doubtful; see the notes after them.", "structure": {"cell": {"a": 4.867, "b": 4.861, "c": 10, "beta": 115.65}, "sites": [["Li", "4e", 0.2784, 0.0463, 0.7909], ["Li", "4e", 0.3833, 0.5419, 0.8575], ["Cr", "2a", 0, 0, 0], ["F", "4e", 0.0298, 0.7123, 0.3358], ["F", "4e", 0.3108, 0.2477, 0.4814], ["F", "4e", 0.3926, 0.7656, 0.6961]], "relaxed_in": "r²SCAN+U (U = 1 eV on Cr)", "starting_structure": "a calculated one from the Materials Project"}, "values": {"magnetic_order": "antiferromagnetic", "kind_of_order_is_decided_in_this_method": false, "net_moment_μB_per_formula_unit": 0.0, "site_moments_μB": {"Cr": [3.14, -3.14]}, "list_of_orders": [{"order": "spins opposed in half of the Cr–Cr pairs at 4.86 Å and none at 5.56 Å", "energy_meV_per_magnetic_atom": -0.5}, {"order": "the ground state's order (spins opposed in none of the Cr–Cr pairs at 4.86 Å and all at 5.56 Å)", "energy_meV_per_magnetic_atom": -0.4}, {"order": "spins opposed in all of the Cr–Cr pairs at 4.86 Å and half at 5.56 Å", "energy_meV_per_magnetic_atom": -0.3}, {"order": "spins opposed in half of the Cr–Cr pairs at 4.86 Å and half at 5.56 Å", "energy_meV_per_magnetic_atom": -0.3}, {"order": "parallel spins", "energy_meV_per_magnetic_atom": 0}]}, "ground_state": {"method": "r²SCAN+U", "program": "dft", "energy_above_hull_meV_per_atom": 67}, "notes_on_the_results": {"notes": ["By their coarse meshes of k-points, the list's energies can be several meV off.", "The lowest orders that were compared lie within 1 meV per magnetic atom of each other, so in this method the crystal would order only below about 10 K, if at all, unless other pairs of spins couple more strongly.", "The crystal's relaxation moved far from the starting structure.", "The lowest calculated mixture of competing phases rests on the fitted energy of Cr, with which that metal's compounds are usually off by 0.1 eV for each of its atoms, and seldom by over 0.3. Alloys and other metal-rich compounds of Cr are left out in r²SCAN+U, and one of them might lower the mixture.", "The magnetic order is undecided, since the lowest states are too close to rank with confidence. One of them has a net moment of 4.0 μB per formula unit, and the values are for another. Spins are parallel out to 4.86 Å, and opposed in all of the Cr–Cr pairs at 5.56 Å and in all at 5.79 Å. The spins form alternating (001) layers, 4.5 Å apart.", "This is the lowest state found from eight collinear starts. The list's distances and energies, per Cr, are from rougher runs with fewer k-points, on the structure relaxed from parallel spins. With the full k-points, and relaxed only where that promised a gain, this state lies 0.4 meV per Cr below parallel spins. Relaxing this order promised next to no gain, so its structure is the one to which the parallel start relaxed. The order that is lowest in the list has no final run to set against this one, so the pattern of the opposed spins is in doubt. The gap depends on the order: in r²SCAN+U and on the same k-points, another state, with a net moment of 4.0 μB per formula unit, has a gap that is 0.06 eV narrower. In the rougher runs, an opposed order at −0.5 meV per Cr has a gap in r²SCAN+U that is 0.13 eV wider than parallel spins'. The list leaves out further states, from −0.2 up.", "The electrons with a U may settle in several states, and this is the lowest that a search found in this cell."]}}